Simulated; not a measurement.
{"formula": "Y3FeAlS7", "space_group": "P6_3", "property": "piezoelectric response", "method": {"name": "r²SCAN, from the Berry phases and stresses of strained cells, the Born charges and the vibrations at Γ, at 0 K, with those charges from Berry phases, and with the electronic permittivity in HSE06, in its magnetic order and averaged over that order's domains", "program": "dft", "known_error": "In our tests of r²SCAN on three crystals like wurtzite, d₃₃ was 2 to 20% from the measured one, and a soft crystal's coefficients, or those whose electrons' and atoms' parts largely cancel, can be much further off; none of those tests was on a magnet."}, "notes": ["Perturbation theory here doesn't take r²SCAN with spin, so the electronic permittivity, on which k² and g rest in part, is HSE06's. In our tests HSE06's electronic permittivity was 5% below the measured one in MnO, and 7 to 25% below PBEsol+U's in four oxides.", "The coefficients are the independent ones of one structural domain, in Voigt's notation, with x along a and y in the plane of a and b. e is for a held strain, and d for a free crystal. Both change sign in the inverted crystal.", "The remaining notes are on the crystal's structure and ground state.", "r²SCAN can choose the wrong magnetic order, or give one to a crystal that really has none."], "caution": "The crystal's structure or ground state is in some doubt; see the notes after the results.", "values": {"largest_longitudinal_e_C_per_m2": 0.97, "largest_longitudinal_d_pC_per_N": 11.0, "largest_shear_d_pC_per_N": 11.2, "size_of_hydrostatic_d_pC_per_N": 5.5, "largest_longitudinal_g_mV_m_per_N": 73.9, "largest_thickness_coupling_k2_percent": 5.8, "largest_shear_thickness_coupling_k2_percent": 2.8, "largest_clamped_film_e31f_C_per_m2": 0.43, "largest_harvesting_figure_GPa": 1.4, "e_C_per_m2": {"e14": 0.01, "e15": 0.1, "e31": -0.08, "e33": -0.97}, "d_pC_per_N": {"d14": 0.3, "d15": 2.6, "d31": 2.8, "d33": -11.0}, "elastic_constants_GPa": {"C11": 110, "C12": 41.7, "C13": 45.5, "C33": 111, "C44": 37.6}}, "structure": {"cell": {"a": 9.622, "c": 6.144}, "sites": [["Y", "6c", 0.153, 0.3779, 0], ["Fe", "2a", 0, 0, 0.3289], ["Al", "2b", "1/3", "2/3", 0.4247], ["S", "2b", "1/3", "2/3", 0.7878], ["S", "6c", 0.0917, 0.5709, 0.2698], ["S", "6c", 0.1021, 0.2375, 0.5885]], "relaxed_in": "r²SCAN", "starting_structure": "a calculated one from the Materials Project"}, "ground_state": {"method": "r²SCAN", "program": "dft", "energy_above_hull_meV_per_atom": 18, "magnetic_order": "antiferromagnetic", "kind_of_order_is_decided_in_this_method": false}, "notes_on_the_results": {"notes": ["The longitudinal e is largest in size along c, at −0.97 C/m². Of that, −0.07 comes from the electrons with the atoms held, and −0.90 from the atoms' shifts, to which the vibration at 184 cm⁻¹ (48% S and 44% Y, by kinetic energy) gives −0.67.", "A plate's most nearly longitudinal thickness vibration has a coupling k² of up to 5.8%, with the plate's normal along c. Along it, the static permittivity with the cell held is 15.7, and the stiffness against stretching is 111 GPa. A shear thickness vibration's k² is up to 2.8%, with the normal along any direction 34° from c. Its motion is along (x, y, z) = (0.83, −0.01, −0.56) if the normal lies between x and z, with an e of 0.36 C/m² in size and a stiffness at zero field of 33.2 GPa. The static permittivity along that normal is 15.7.", "In a film that its substrate holds in the plane, the transverse coefficient e₃₁,f, which is the charge on its faces for a stretch in the plane, is up to 0.43 C/m² in size, with the film's normal along any direction 58° from c. With that normal, e₃₁,f is −0.43 C/m² for a stretch along (x, y, z) = (−0.53, −0.02, 0.85) if the normal lies between x and z, against 0.00 for one across that. Of the −0.43, −0.07 comes from the electrons with the atoms held, and −0.36 from the atoms' shifts, to which the vibration at 184 cm⁻¹ (48% S and 44% Y, by kinetic energy) gives −0.23. The harvesting figure e₃₁,f²/ε is up to 1.4 GPa, with the normal along any direction 58° from c, where the film's relative permittivity is 15.8.", "In size, the largest longitudinal d is 11.0 pC/N, along c. The largest voltage coefficient g of a plate with electrodes on its faces, which is d over the free crystal's permittivity, both along its normal, is 73.9 mV m/N, along c. The largest shear coefficient of any cut is 11.2 pC/N in size, with the field along any direction 34° from c, and the shear in a plane that contains the field. The hydrostatic coefficient, which is the polarisation that an equal pressure on all sides gives, is 5.5 pC/N in size. For a field along the polar axis, in whichever sense gives the larger result, the least of the three principal strain coefficients is −2.9 pC/N.", "A comparison in PBEsol, with a U of 3.5 eV on Fe, on the crystal relaxed again, gave no result. Under a small strain the magnetic atoms' orbitals changed their filling, so the response couldn't be followed. That relaxation, and any run in PBEsol with phonons or Berry phases, count in this record's times, but not in its values.", "The remaining notes are on the crystal's structure and ground state.", "The magnetic order is undecided, since the states that were compared may fill their orbitals differently.", "A distortion to a lower symmetry strains the crystal by up to 0.5% and shifts atoms by up to 0.04 Å, which is averaged out in the structure that is given.", "Without a U, the gap in r²SCAN of a compound with moments on an open d shell can be several times too narrow."]}, "run_times": {"this_property": ["r²SCAN finite-difference Γ-point phonons with their ground state (24 atoms, 48 k-points, spin-polarised): 2.0 h on 16 vCPUs (Intel Xeon).", "r²SCAN single point with Berry-phase polarisation, 82 runs (24 atoms, spin-polarised): from 69 s (96 k-points) to 6.9 min (200 k-points) on 16 vCPUs, summing to 3.1 h.", "HSE06 single point (24 atoms, 24 k-points, spin-polarised): 5.3 min on 16 vCPUs (Intel Xeon).", "HSE06 DFPT permittivity and Born charges with their ground state (24 atoms, 24 k-points, further k-points of its own for the field's response, spin-polarised): 27 min on 32 vCPUs (Intel Xeon).", "PBEsol+U single point, 2 runs (24 atoms, 24 k-points, spin-polarised): 21 to 27 s each on 16 vCPUs (Intel Xeon).", "PBEsol+U single point, 2 runs (24 atoms, 12 k-points, spin-polarised, light settings): 22 to 24 s each on 4 vCPUs (Intel Xeon).", "PBEsol+U search for the lowest filling of the orbitals, 2 runs (24 atoms, 9 k-points, spin-polarised, light settings): 26 to 91 s each on 4 vCPUs (Intel Xeon).", "PBEsol+U relaxation, 2 runs (24 atoms, spin-polarised): 53 s (24 k-points, 7 steps) and 83 s (90 k-points, 2 steps) on 16 vCPUs (Intel Xeon).", "PBEsol+U single point with band energies, 5 runs (24 atoms, 90 k-points, spin-polarised): from 74 s (bands at 45 k-points) to 2.6 min (bands at 104 k-points) on 16 vCPUs (Intel Xeon), summing to 9.7 min.", "PBEsol+U DFPT Γ-point phonons, permittivity and Born charges with their ground state (24 atoms, 36 k-points, 288-point k-mesh for the field's response in a reduced basis, spin-polarised): 43 min on 32 vCPUs (AMD EPYC).", "PBEsol+U single point with Berry-phase polarisation, 8 runs (24 atoms, 96 k-points, spin-polarised): 34 to 50 s each on 16 vCPUs (AMD EPYC), summing to 5.8 min.", "Together these used 125 vCPU-hours."]}}